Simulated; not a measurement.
{"formula": "FrPtAtO6", "space_group": "P312", "property": "electric field gradients and quadrupole couplings", "method": {"name": "r²SCAN", "program": "dft", "known_error": "In our tests on 74 crystals, 83 quadrupole couplings of various elements lay typically 10% from the measured ones, and within 25% four times in five, though small ones can be far off."}, "notes": ["The gradients are for atoms at rest. Vzz is the tensor's principal value of largest size. A coupling is the size of eQVzz/h, for the isotope's tabulated quadrupole moment Q (Stone, IAEA, INDC(NDS)-0833, 2021).", "Spin–orbit coupling is left out, which can move the gradients at and beside Pt and At. In our tests it moved some heavy elements' by next to nothing, and Bi's in Bi₂Se₃ by over half.", "We haven't compared a gradient at Fr and At with measurement, so the known error doesn't cover it.", "The remaining notes are on the crystal's structure and ground state.", "Nearly all the compounds of At and Fr from which the hull is built are copies of like elements' compounds, so a missing competing phase is likelier than usual.", "Spin–orbit coupling, left out unless a result names it, is strong in At. In our r²SCAN tests it raised four astatides' formation energies by 0.2 eV per At atom, lowered KAtF₄'s by as much, and narrowed the astatides' gaps by up to 0.9 eV.", "In our tests on compounds of Rh, Ir, Pd, Pt or Au with oxygen or a halogen, the gap in r²SCAN was typically 30 to 50% narrower than HSE06's, which may itself be too wide.", "With spin–orbit coupling a gap in r²SCAN is usually too narrow, so it needn't be nearer the real one than the gap without."], "structure": {"cell": {"a": 5.348, "c": 7.007}, "sites": [["Fr", "1a", 0, 0, 0], ["Pt", "1d", "1/3", "2/3", 0.5], ["At", "1f", "2/3", "1/3", 0.5], ["O", "6l", 0.0096, 0.3728, 0.6573]], "relaxed_in": "r²SCAN", "starting_structure": "a guess, made by putting other elements into another crystal's structure, with its cell estimated from like compounds, by learned potentials and a fit to DFT's volumes"}, "values": {"sites": {"Fr": {"Vzz_1e21_V_per_m2": -37.3, "asymmetry": 0.0}, "Pt": {"Vzz_1e21_V_per_m2": null}, "At": {"Vzz_1e21_V_per_m2": 20.7, "asymmetry": 0.0}, "O": {"Vzz_1e21_V_per_m2": -14.8, "asymmetry": 0.6, "Vzz_axis": "at 86° to its shortest bond (to Pt)", "isotope": "17O", "quadrupole_coupling_size_MHz": 9.17, "highest_NQR_line_MHz": 2.59}}}, "ground_state": {"method": "r²SCAN", "program": "dft", "energy_above_hull_meV_per_atom": 64, "magnetic_order": "none"}, "notes_on_the_results": {"notes": ["In 10²¹ V/m², Vzz comes out as +3.61 (asymmetry 0.00) at Pt. That isn't given as a value, since it's what is left of large parts that cancel, on which our codes have disagreed.", "By Löwdin's projections, O's p orbital along the axis of Vzz holds 1.89 electrons, and the two across it 1.52 each on average. These counts move charge from anions to cations, so they compare only between sites with like neighbours, and to about 0.03 electron. In our tests such counts followed large changes of a gradient, but not always those of about 10%."]}, "run_times": {"this_property": ["r²SCAN single point with electric field gradients (9 atoms, 294 k-points): 12 s on 4 vCPUs (AMD EPYC).", "r²SCAN single point (9 atoms, 294 k-points): 15 s on 4 vCPUs (AMD EPYC).", "Together these used 1.8 vCPU-minutes."]}}